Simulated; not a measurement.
{"formula": "Ba5Ga4Se10", "space_group": "Fmm2", "property": "orbital make-up of the electronic states", "method": {"name": "r²SCAN+rVV10, with Löwdin's projections of the states", "program": "our DFT code", "known_error": "In our tests on 61 crystals, our DFT code and VASP agreed within 0.05 eV on a centre and 1 point on a share nine times in ten, but another choice of orbitals often changes a share by 10 to 60% of itself, and typically moves a centre by 0.1 eV, or by 0.3 for an early metal's d and 0.7 for a metal's p."}, "notes": ["Our DFT code projects the states on free atoms' orbitals, made orthogonal by Löwdin's method, and our own script averages over energy, so counts and shares are approximate.", "A shell's centre is the mean energy of the middle 80% of its filled states, over all its element's atoms, and its marks are the means around their 10% and 90% points. Its count includes its share of the bonds, so a formally empty shell has one too.", "Energies are from the valence-band top, and states are counted down to −17 eV. A shell may have gaps between its marks, so its centre is a mean and needn't be a level. Weight in a distant band can pull a mark far out, and the centre too.", "The shares of the highest filled and the lowest empty state are means over any states that are degenerate with them. Those within 0.3 eV can differ, since a flatter band nearby can outweigh that state.", "The rest of the states lies in shells that aren't named, such as most elements' outer s, or in no orbital, as between the atoms. Most metals' empty p shells aren't projected on, so their neighbours' counts and shares take in part of that weight.", "The empty d shell of Ba is projected on for the shares, and not for the counts.", "The d shell of Ba is wide enough to take in part of the neighbours' states, so its weight in the filled states can be too high.", "These states are calculated without spin–orbit coupling, which would split Ba 5p and Se 4p.", "The remaining notes are on the crystal's structure and ground state.", "The gap in r²SCAN+rVV10 is typically 20 to 30% too narrow, by our tests."], "values": {"filled_shells": {"Ba 5p": {"electrons_per_atom": 6.0, "centre_eV": -12.61, "lower_mark_eV": -13.3, "upper_mark_eV": -11.6}, "Ga 4s": {"electrons_per_atom": 1.1, "centre_eV": -6.83, "lower_mark_eV": -12.9, "upper_mark_eV": -3.6}, "Ga 4p": {"electrons_per_atom": 1.8, "centre_eV": null, "lower_mark_eV": null, "upper_mark_eV": -1.5}, "Se 4p": {"electrons_per_atom": 5.0, "centre_eV": -1.81, "lower_mark_eV": -4.3, "upper_mark_eV": -0.5}}, "shares_within_0.3_eV_of_the_valence_band_top_percent": {"Se 4p": 88, "Ba 5d": 8, "Ga 4p": 1, "the rest": 3}, "shares_within_0.3_eV_of_the_conduction_band_bottom_percent": {"Ga 4s": 32, "Se 4p": 23, "Ba 5d": 22, "Ga 4p": 10, "the rest": 14}, "shares_of_the_highest_filled_state_percent": {"Se 4p": 90, "Ba 5d": 8, "Ga 4p": 1, "the rest": 2}, "shares_of_the_lowest_empty_state_percent": {"Ga 4s": 28, "Se 4p": 21, "Ba 5d": 20, "Ga 4p": 16, "the rest": 15}}, "structure": {"cell": {"a": 12.485, "b": 14.039, "c": 12.271}, "sites": [["Ba", "4a", 0, 0, 0], ["Ba", "8b", 0.25, 0.25, 0.099], ["Ba", "8d", 0.1443, 0, 0.3519], ["Ga", "8c", 0, 0.2509, 0.3438], ["Ga", "8d", 0.098, 0, 0.716], ["Se", "8c", 0, 0.1472, 0.1922], ["Se", "8c", 0, 0.1534, 0.4996], ["Se", "8d", 0.2465, 0, 0.5972], ["Se", "16e", 0.1524, 0.1416, 0.8372]], "relaxed_in": "r²SCAN+rVV10", "starting_structure": "a calculated one from the Materials Project"}, "ground_state": {"method": "r²SCAN+rVV10", "program": "our DFT code", "energy_above_hull_meV_per_atom": 2, "magnetic_order": "none"}, "notes_on_the_results": {"notes": ["Part of Ga 4p lies far down, among the s bands, which pull its lower mark down to −12.8 eV, and can pull its centre too, which comes out at −5.22 eV, so neither is given as a value.", "The highest energy at which Ba 5p holds most of the states is −12.21 eV, with no empty range between that and the next filled states."]}, "run_times": {"this_property": ["Our DFT code, r²SCAN+rVV10 single point with density of states, 2 runs (19 atoms, 4×4×4 k-mesh, 8×8×8 k-mesh for the density of states): 2.2 to 2.5 min each on 16 vCPUs (AMD EPYC).", "Of these, the runs added for the analysis of the shells (methods run: r²SCAN+rVV10) used 40 vCPU-minutes.", "Of these, the runs added for the analysis of the band edges (methods run: r²SCAN+rVV10) used 35 vCPU-minutes.", "A calculation may also rest on runs that weren't added for it."]}}